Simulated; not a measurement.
{"formula": "NiOTe", "space_group": "P4/nmm", "property": "band gap", "method": {"name": "HSE06, without phonons or spin–orbit coupling", "program": "dft", "known_error": "In our tests HSE06 left no gap in two magnets that are measured to have one of about 1 eV or more."}, "notes": ["The calculation keeps the crystal's symmetry, so it could miss a gap that needs orbitals or charges to order, or atoms to pair.", "The remaining notes are on the crystal's structure and ground state.", "Without a U, r²SCAN can turn an insulating oxide or halide with moments into a metal.", "r²SCAN can give a metal moments that are too large, or that the real one lacks, and can choose the wrong order."], "values": {"band_gap_eV": 0.0}, "structure": {"origin_choice": 2, "cell": {"a": 3.99, "c": 6.607}, "sites": [["Ni", "2c", 0.25, 0.25, 0.0514], ["O", "2a", 0.75, 0.25, 0], ["Te", "2c", 0.25, 0.25, 0.4446]], "relaxed_in": "r²SCAN", "starting_structure": "a calculated one from the Alexandria database"}, "ground_state": {"method": "r²SCAN", "program": "dft", "energy_above_hull_meV_per_atom": 278, "band_gap_eV": 0.0, "band_gap_with_spin_orbit_eV": 0.0, "magnetic_order": "antiferromagnetic"}, "run_times": {"this_property": ["HSE06 single point with band energies, 2 runs (12 atoms, 98 k-points, bands at 8 k-points, spin-polarised): 56 to 57 s each on 16 vCPUs (AMD EPYC).", "PBEsol+U single point, 4 runs (12 atoms, 16 k-points, spin-polarised): 7 to 15 s each on 4 vCPUs (AMD EPYC), summing to 43 s.", "PBEsol+U search for the lowest filling of the orbitals (12 atoms, 16 k-points, spin-polarised, light settings): 25 s on 4 vCPUs (AMD EPYC).", "Together these used 35 vCPU-minutes."]}}